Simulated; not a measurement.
{"formula": "Sb2Se3", "space_group": "Pnma", "property": "a dopant's or impurity's charge states, levels and formation energy", "of": {"defect": "O on Se's site", "site": ["Se", "4c", 0.2104, 0.25, 0.3061]}, "series": ["Guests on Se's site in Sb2Se3 (Pnma)", "O on Se's site in different crystals"], "results": {"r²SCAN+rVV10": {"method": {"name": "r²SCAN+rVV10 supercell at one k-point, searched from several starting structures in PBEsol, corrected for its size, and set against HSE06's band edges, with the energies of the states that are stable or nearly so from a larger supercell of 120 atoms at four k-points", "program": "VASP 6.6.1 for the supercells and the alignment of the band edges, and our DFT code for the host's permittivities, gap in HSE06 and competing phases, with our own scripts for the search, the relaxations and the size correction", "known_error": "As it's run here, against 16 measured levels of s and p elements on a site (12 in Si or Ge), this method was 0.09 eV off on average, or 7% of the gap (34% at worst), where guessing mid-gap is 31% off. That passed our mark. It gave no value for 2 more. The tests of the method as it's run here weren't blind: the calculation, and our rules for which values count, were refined after results on those cases had been seen, though nothing was fitted to them. Formation energies were checked only for 8 interstitial 3d metals in Si, and were 0.43 eV (16%) from measured ones on average, and mostly too low.", "formation_energies": "They are VASP's, all raised by 0.12 eV, which is our DFT code's difference from it on single points at a charge of 0, each with its own elements. That is because VASP's PAW files here are lighter."}, "values": {"host_band_gap_in_HSE06_eV": 1.41, "stable_charges": [0], "transition_levels": [], "formation_energy_with_fermi_level_at_valence_band_top_eV": {"0": 0.8}, "formation_energy_with_fermi_level_in_mid_gap_eV": 0.8, "growth_for_these_energies": {"favours_the_defect": "most", "chemical_potentials_from_elements_at_0_K_eV": {"O": -2.42, "Se": -0.48}, "in_equilibrium_with": ["solid Sb₂O₃ from the Materials Project"]}}, "bader_charges": {"method": "Bader's partition of r²SCAN+rVV10's density in our DFT code, on VASP's structures and spins, in units of e. They are usually much smaller than formal charges.", "by_the_cell's_charge": {"0": {"guest": -1.24, "atom_that_it_replaces": -0.64, "nearest_neighbours": [{"element": "Sb", "count": 2, "mean_charge": 1.3, "in_the_perfect_crystal": 1.01}]}}}, "second_code": {"method": "Our DFT code repeated the stable states in r²SCAN+rVV10 as single points on VASP's structures and spins, with its own PAW files and its own energies of the elements. It then searched each for a lower electronic state, with the spin free and the atoms held. The structures, the band edges, any change in a larger supercell and any hydrogen-like estimate are taken from the first calculation, so those aren't checked.", "formation_energy_from_the_elements_in_mid_gap": {"VASP_eV": -1.25, "dft_eV": -1.13, "difference_as_percent": 9.5}, "search_by_charge": {"0": "It found no state more than 0.05 eV lower."}}}, "HSE06": {"method": {"name": "HSE06 supercell at one k-point, with the atoms relaxed from where r²SCAN+rVV10 left them after a search in PBEsol, and corrected for its size, with r²SCAN+rVV10's changes of energy in a larger supercell of 120 atoms at four k-points", "program": "Our DFT code, after the semilocal runs in VASP 6.6.1, with our own scripts for the search, the relaxations and the size correction", "known_error": "As it's run here, against 18 measured levels of s and p elements on a site (13 in Si or Ge), this method was 0.08 eV off on average, or 9% of the gap (36% at worst), and mostly too high, where guessing mid-gap is 32% off. That passed our mark. The tests of the method as it's run here weren't blind: the calculation, and our rules for which values count, were refined after results on those cases had been seen, though nothing was fitted to them."}, "values": {"host_band_gap_eV": 1.44, "stable_charges": [0], "transition_levels": []}}, "DD-RSH-CAM": {"method": {"name": "DD-RSH-CAM supercell at one k-point, with the atoms relaxed from where r²SCAN+rVV10 left them after a search in PBEsol, and corrected for its size, with r²SCAN+rVV10's changes of energy in a larger supercell of 120 atoms at four k-points", "program": "Our DFT code, after the semilocal runs in VASP 6.6.1, with our own scripts for the search, the relaxations and the size correction", "known_error": "As it's run here, against 16 measured levels of s and p elements on a site (13 in Si or Ge), this method was 0.10 eV off on average, or 10% of the gap (42% at worst), and mostly too high, where guessing mid-gap is 31% off. That passed our mark. It gave no value for 2 more. The tests of the method as it's run here weren't blind: the calculation, and our rules for which values count, were refined after results on those cases had been seen, though nothing was fitted to them."}, "values": {"host_band_gap_eV": 1.37, "stable_charges": [0], "transition_levels": []}}}, "formation_energy_from_the_elements_in_mid_gap": {"about": "The guest comes from its element at 0 K, and any atom that it replaces returns to its own, so no compound limits their chemical potentials. The Fermi level is in the middle of HSE06's gap, and each method has its own lowest charge there. The elements have r²SCAN's structures and magnetic orders in each method, but for weak moments and moves worth under 0.05 eV, and any change that r²SCAN found in a larger supercell is added in each. Unless it's noted otherwise, the r²SCAN and rev-vdW-DF2 values are VASP's, shifted by our DFT code's difference from it on single points in r²SCAN. The HSE06 value comes from the same code and supercells as its levels, with no dispersion forces. The rev-vdW-DF2 value comes from single points in VASP on r²SCAN's structures and spins, at each charge within 0.5 eV of the lowest in r²SCAN. HSE06's and rev-vdW-DF2's formation energies haven't been checked against measurements.", "r²SCAN+rVV10": {"program": "VASP, shifted towards our DFT code", "charge": 0, "energy_eV": -1.13}, "HSE06": {"program": "our DFT code", "charge": 0, "energy_eV": -1.06, "by_charge_with_fermi_level_at_valence_band_top_eV": {"0": -1.06}}, "rev-vdW-DF2": {"program": "VASP, shifted towards our DFT code", "charge": 0, "energy_eV": -1.14}, "agreement": {"on_the_sign": "they agree", "spread_eV": 0.08, "spread_as_percent_of_the_mean_size": 7}}, "explaining_quantities": {"about": "These are for the first supercell, and the charges that came out stable, except those whose energy is only an estimate. Each functional relaxes from the last one's structure, and stops once it's predicted to gain under 8 meV more (16 in r²SCAN, after its first step), so distances may be a few hundredths of an Å off its own minimum, or still the last one's. One k-point can split bonds that should be equal, by as much as 6% for a soft centre in a narrow gap, and so a splitting of that size doesn't show a real distortion. A guest's move off its site may be false too. Orbitals are Kohn–Sham ones at the supercell's one k-point, which misses the band edges, and count from that functional's own valence-band top with no correction for the cell's charge, so they aren't transition levels. The nearest atoms needn't all be bonded.", "host_band_edges_on_r²SCAN+rVV10's_structure_with_the_mean_potentials_aligned": {"r²SCAN+rVV10": {"valence_band_top_eV": 0.0, "conduction_band_bottom_eV": 1.09}, "HSE06": {"valence_band_top_eV": -0.2}}, "host_static_permittivity_in_r²SCAN_principal_values": [12.8, 101.4, 108.6], "r²SCAN+rVV10": {"moments_and_shares": "within VASP's atomic spheres", "nearest_atoms_of_the_replaced_atom_Å": {"Sb": [2.67, 2.8, 2.8]}, "by_charge": {"0": {"nearest_atoms_Å": {"Sb": [2.04, 2.08, 2.75]}, "guest_off_its_site_Å": 0.74, "largest_move_of_a_host_atom_Å": 0.4, "the_cell's_moment_μB": 0, "highest_filled_orbital": {"eV": -0.11, "percent_on_the_guest": 0}, "lowest_empty_orbital": {"eV": 1.35, "percent_on_the_guest": 1}}}}, "HSE06": {"moments_and_shares": "Hirshfeld's and Voronoi's, in our DFT code", "nearest_atoms_of_the_replaced_atom_Å": {"Sb": [2.64, 2.78, 2.79]}, "by_charge": {"0": {"nearest_atoms_Å": {"Sb": [2.01, 2.02, 2.96]}, "guest_off_its_site_Å": 0.7, "largest_move_of_a_host_atom_Å": 0.45, "the_cell's_moment_μB": 0, "highest_filled_orbital": {"eV": -0.13, "percent_on_the_guest": 0}, "lowest_empty_orbital": {"eV": 1.77, "percent_on_the_guest": 1}}}}, "DD-RSH-CAM": {"moments_and_shares": "Hirshfeld's and Voronoi's, in our DFT code", "nearest_atoms_of_the_replaced_atom_Å": {"Sb": [2.66, 2.78, 2.79]}, "by_charge": {"0": {"nearest_atoms_Å": {"Sb": [1.99, 1.99, 3.06]}, "guest_off_its_site_Å": 0.73, "largest_move_of_a_host_atom_Å": 0.46, "the_cell's_moment_μB": 0, "highest_filled_orbital": {"eV": -0.13, "percent_on_the_guest": 0}, "lowest_empty_orbital": {"eV": 1.69, "percent_on_the_guest": 1}}}}}, "structure": {"host": {"relaxed_in": "r²SCAN+rVV10", "relaxed_by": "our DFT code", "cell": {"a": 12.011, "b": 3.989, "c": 11.609}, "sites": [["Sb", "4c", 0.0304, 0.25, 0.171], ["Sb", "4c", 0.3552, 0.25, 0.9615], ["Se", "4c", 0.0531, 0.25, 0.6286], ["Se", "4c", 0.2104, 0.25, 0.3061], ["Se", "4c", 0.3721, 0.25, 0.5542]], "starting_structure": "a measured one from the Crystallography Open Database"}, "defect_in_r²SCAN+rVV10": {"supercell_vectors_Å": [[0.0, 0.0, -11.609], [0.0, -11.966, 0.0], [-12.011, 0.0, 0.0]], "the_16_nearest_atoms_from_the_guest_by_charge_Å": {"0": [["Sb", -1.39, 0.1, -1.49], ["Sb", -0.14, -1.56, 1.36], ["Sb", -0.17, 2.23, 1.6], ["Se", -2.59, -1.87, 0.55], ["Se", -2.53, 2.15, 0.51], ["Se", -0.24, -1.83, -3.04], ["Se", -0.19, 2.04, -2.94], ["Se", 2.58, 0.09, 2.61], ["Se", -1.22, 0.17, 3.53], ["Se", 0.71, -3.78, -0.24], ["Se", 0.71, 4.19, -0.17], ["Sb", -3.62, 0.16, 2.53], ["Sb", -1.45, -3.85, -1.79], ["Sb", 4.57, 0.16, 0.06], ["Se", 3.55, -1.87, -2.28], ["Sb", -1.42, 4.09, -1.75]]}}}, "notes": {"on all the methods": ["Charges from +2 to −2 were calculated, in a supercell of 60 atoms whose images lie 11.6 Å apart. There, at one mean-value k-point, away from Γ, VASP relaxed 93 defect structures with PBEsol, and then, with r²SCAN+rVV10, the best at each charge that the defect held. A relaxation stops, often at its first step in the second functional, once it is predicted to gain under 4 meV more in the first or 8 meV in the second (16 after its first step), and that gain is counted. One that runs out of steps may have up to 50 meV left. The size correction (after Kumagai and Oba) uses a static permittivity of 13 to 109 by axis. Of the structures in PBEsol, 16 began from random distortions on the reported site, at charges of +2 and 0, and eleven of these came to no usable end. Where PBEsol left other forms near the best there, the lowest few were relaxed in r²SCAN+rVV10 too. Last, one in PBEsol began from the best structure of a nearby charge. That stage found no clearly lower state that is counted. Since the first supercell's size can decide between close structures, one more of them, at a charge of 0, was relaxed in r²SCAN+rVV10 in a larger one too. No clearly lower state came of that. Each of three sites of Se had its own search through the charges. The numbers here are for the site Se2, on which the defect costs least in r²SCAN+rVV10, to within 0.1 eV, in mid-gap.", "The levels on the other sites are only for information, and are from r²SCAN+rVV10's energies in the first supercell, counted from HSE06's valence-band top. On Se3 it costs 0.07 eV more in mid-gap, and has (0/−2) at 1.15 eV. On Se1 it costs 0.09 eV more in mid-gap, and has (0/−2) unsettled at 1.15 eV. So a lower state on another site may have been missed.", "An electron that might trap itself beside it wasn't sought.", "Only the nearest neighbours are listed, so longer bonds may be left out.", "An element's sites are numbered in the order in which the structure lists them.", "Every value leaves out spin–orbit coupling, which in r²SCAN+rVV10 narrows the host's gap by 0.09 eV (8%).", "The host was relaxed with its symmetry kept. On a coarser k-mesh that both codes took, VASP's gap with the supercell's PAW files differs from our DFT code's in HSE06 by −0.030 eV (−2.1%), and in DD-RSH-CAM by −0.054 eV (−4.0%). The conduction-band bottom is set by our DFT code's gap, so depths below it from VASP's cells would change by as much against VASP's own.", "DD-RSH-CAM's share of exact exchange comes from the electronic permittivity in r²SCAN, and wasn't made self-consistent. Fitted to the screening in the random-phase approximation on r²SCAN's bands, its inverse range is 1.19 Å⁻¹.", "The search can still miss a lower structure. In 91 settled defects of a random sample, twelve further random starting structures at each charge that they held lowered the least energy at some Fermi level by over 0.1 eV in 11, in r²SCAN's first supercell. The median of those falls was 0.4 eV (17% of the gap), and the largest 1.9 eV. Counting unstable charges too, 27 of 424 states fell by over 0.1 eV. This record's values include no such further random structures.", "To scale any error here, 0.1 eV is 7.1% of this crystal's gap in HSE06. The tests and other runs of ours that the methods' notes cite mostly used earlier builds of the programs."], "on r²SCAN+rVV10": ["Aligned by the mean electrostatic potential, HSE06's valence-band top lies 0.21 eV below r²SCAN+rVV10's, and its conduction-band bottom 0.12 eV above r²SCAN+rVV10's, whose gap is 1.09 eV with the supercell's settings. Unless it is said below, a deep level stays put while those edges move, so its depth changes by that edge's shift.", "With r²SCAN+rVV10, VASP also relaxed the states that are stable or nearly so in a larger supercell, of 120 atoms whose images lie 16.7 Å apart, and corrected them likewise. That changed their energies by +0.02 eV at 0. In that cell they and the perfect crystal were last relaxed with four k-points in place of one, which by itself changed their energies by up to 0.01 eV. The results include those changes, while the structures are the first cell's. Any other charge takes the change of the nearest one that was repeated. Counting from the valence-band top, the first cell alone gave no level in the gap.", "The defect is neutral at every Fermi level, with no level in the gap. No positive state was found to be stable in the gap (though the crossing (+2/0) lies only 0.20 eV inside the valence band).", "At a charge of 0, it has 3 Sb at 2.04 to 2.75 Å, where Se had 3 Sb at 2.67 to 2.80 Å, and lies 0.7 Å off the site.", "At a charge of +2 it or the atoms near it can rearrange, but the best such structure that was found misses being stable by 0.41 eV where it comes nearest: it has 1 Se at 1.86 Å and 2 Sb at 2.28 to 2.34 Å, where Se had 3 Sb at 2.67 to 2.80 Å (of which 1 Sb is now 4.46 Å away), and lies 1.5 Å off the site.", "O₂ is taken as no richer than at 1000 K and 1 bar, and all else is at 0 K.", "The chemical potentials rest on energies at 0 K in r²SCAN+rVV10, by our DFT code, of the elements, the host and any competing phases, each relaxed within its symmetry and searched for lower magnetic states in small cells. Those phases were picked from lists of known and predicted crystals by earlier calculations and learned potentials' estimates, so one may have been missed. Unmeasured cells that seem to be only the host with a little of the guest weren't counted.", "The formation energy depends only on the difference between the two chemical potentials, and other pairs may give the same."], "on HSE06": ["Our DFT code then relaxed the perfect cell and two of the defect's structures in HSE06, on the same lattice but without dispersion forces. The perfect cell's atoms moved by up to 0.04 Å, which gained 0.14 eV, and the defect's structures were given the same moves beforehand. The valence-band top and the gap of 1.44 eV are HSE06's by our DFT code for the crystal's own cell, whose atoms were relaxed likewise, but on a k-mesh and with its symmetry kept. That widened the gap by 0.03 eV.", "At each structure's end our DFT code searched for a lower electronic state, with the net spin free. The atoms were held in that search, so it can miss a state that is lower only once they have moved. For the states that count it found none more than 0.03 eV lower.", "With r²SCAN+rVV10, VASP also relaxed the states that are stable or nearly so in a larger supercell, of 120 atoms whose images lie 16.7 Å apart, and corrected them likewise. That changed their energies by +0.02 eV at 0. In that cell they and the perfect crystal were last relaxed with four k-points in place of one, which by itself changed their energies by up to 0.01 eV. HSE06 wasn't run in that cell, and its energies at those charges are given the same changes. Any other charge takes the change of the nearest one that was repeated.", "The defect is neutral at every Fermi level, with no level found in the gap. No positive state was found to be stable in the gap (though the crossing (+2/0) lies only 0.14 eV inside the valence band). No negative state was found to be stable in the gap.", "Counting from the valence-band top, the study from r²SCAN+rVV10's energies, in HSE06's gap of 1.41 eV on r²SCAN's structure, has no level in the gap.", "At a charge of 0, it has 3 Sb at 2.01 to 2.96 Å, where Se had 3 Sb at 2.64 to 2.79 Å, and lies 0.7 Å off the site.", "At a charge of +2 it can rearrange, but the best such structure that was found misses being stable by 0.28 eV where it comes nearest: it has 1 Se at 1.85 Å and 2 Sb at 2.26 to 2.34 Å, where Se had 3 Sb at 2.64 to 2.79 Å (of which 1 Sb is now 4.53 Å away), and lies 1.5 Å off the site.", "The defect's own relaxation in HSE06 gained 0.05 eV at +2 and 0.06 eV at 0."], "on DD-RSH-CAM": ["Our DFT code then relaxed the perfect cell and two of the defect's structures in DD-RSH-CAM, on the same lattice but without dispersion forces. The perfect cell's atoms moved by up to 0.03 Å, which gained 0.07 eV, and the defect's structures were given the same moves beforehand. The valence-band top and the gap of 1.37 eV are DD-RSH-CAM's by our DFT code for the crystal's own cell, whose atoms were relaxed likewise, but on a k-mesh and with its symmetry kept. That widened the gap by 0.02 eV. DD-RSH-CAM's share of exact exchange falls from 100% at short range to 7% at long range, which is the inverse of the crystal's electronic permittivity, and is half way between at 0.4 Å.", "At each structure's end our DFT code searched for a lower electronic state, with the net spin free. The atoms were held in that search, so it can miss a state that is lower only once they have moved. For the states that count it found none more than 0.03 eV lower.", "With r²SCAN+rVV10, VASP also relaxed the states that are stable or nearly so in a larger supercell, of 120 atoms whose images lie 16.7 Å apart, and corrected them likewise. That changed their energies by +0.02 eV at 0. In that cell they and the perfect crystal were last relaxed with four k-points in place of one, which by itself changed their energies by up to 0.01 eV. DD-RSH-CAM wasn't run in that cell, and its energies at those charges are given the same changes. Any other charge takes the change of the nearest one that was repeated.", "The defect is neutral at every Fermi level, with no level found in the gap. No positive state was found to be stable in the gap (though the crossing (+2/0) lies only 0.18 eV inside the valence band). No negative state was found to be stable in the gap.", "Counting from the valence-band top, the study from r²SCAN+rVV10's energies, in HSE06's gap of 1.4 eV, has no level in the gap.", "At a charge of 0, it has 2 Sb at 1.99 Å, where Se had 3 Sb at 2.65 to 2.79 Å (of which 1 Sb is now 3.06 Å away), and lies 0.7 Å off the site.", "At a charge of +2 it can rearrange, but the best such structure that was found misses being stable by 0.37 eV where it comes nearest: it has 1 Se at 1.83 Å and 2 Sb at 2.25 to 2.33 Å, where Se had 3 Sb at 2.65 to 2.79 Å (of which 1 Sb is now 4.55 Å away), and lies 1.5 Å off the site.", "The defect's own relaxation in DD-RSH-CAM gained 0.05 eV at +2 and 0.08 eV at 0."]}, "run_times": ["HSE06 single point, with a search for lower states, in our DFT code (60 atoms): 1,178 s on 8 vCPUs (Intel Xeon).", "HSE06 relaxation, with a search for lower states, in our DFT code, 3 runs (60 atoms): 841 to 1,322 s each on 8 vCPUs (AMD EPYC, Intel Xeon).", "HSE06 band edges of the host in our DFT code, 2 runs (20 atoms): 51 to 65 s each on 16 vCPUs (AMD EPYC).", "HSE06 relaxation of the host's own cell in our DFT code (20 atoms): 90 s on 8 vCPUs (AMD EPYC).", "DD-RSH-CAM single point, with a search for lower states, in our DFT code (60 atoms): 1,511 s on 8 vCPUs (Intel Xeon).", "DD-RSH-CAM relaxation, with a search for lower states, in our DFT code, 3 runs (60 atoms): 1,370 to 3,190 s each on 8 vCPUs (Intel Xeon).", "DD-RSH-CAM band edges of the host in our DFT code, 2 runs (20 atoms): 73 to 76 s each on 16 vCPUs (AMD EPYC).", "DD-RSH-CAM relaxation of the host's own cell in our DFT code (20 atoms): 147 s on 8 vCPUs (AMD EPYC).", "HSE06 single point of a reference in our DFT code, 2 runs (2 to 3 atoms): 10 to 26 s each on 8 vCPUs (AMD EPYC).", "r²SCAN+rVV10 single point, with a search for lower states, in our DFT code, 2 runs (60 atoms): 78 to 81 s each on 8 vCPUs (AMD EPYC).", "r²SCAN+rVV10 single point of a reference in our DFT code, 2 runs (2 to 3 atoms): 4 to 19 s each on 8 vCPUs (AMD EPYC)."]}